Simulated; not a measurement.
{"formula": "SrAl4O7", "space_group": "C2/c", "property": "point defect", "of": {"defect": "interstitial H"}, "method": {"name": "DD-RSH-CAM supercell at one k-point, with the atoms held where r²SCAN left them after a search in PBEsol, and corrected for its size", "program": "VASP 6.6.1, with our DFT code for the band gap and the permittivities, and pydefect 0.10.1 for the correction", "known_error": "Hydrogen's levels were 0.13 eV from measured ones on average in eight semiconductors, though in wide gaps it came out deep where a shallow state is also seen."}, "notes": ["Charges from +1 to −1 were calculated, in a supercell of 96 atoms whose images lie 10.6 Å apart. There, at one mean-value k-point, away from Γ, VASP relaxed eleven defect structures with PBEsol, and then, with r²SCAN, the best at each charge that the defect held. A relaxation stops, often at its first step in the second functional, once it is predicted to gain under 4 meV more in the first or 8 meV in the second, and that gain is counted. One that runs out of steps may have up to 50 meV left. The size correction (after Kumagai and Oba) uses a static permittivity of 5.8 to 9.1 by axis.", "Only its likeliest places were calculated, so a lower one may have been missed. Only the nearest neighbours are listed, so longer bonds may be left out.", "In our tests on nine oxides of Zn, Cd or main-group metals, DD-RSH-CAM's gap was always wider than the measured one, by 0.7 eV on average. So this gap may be too wide, and levels may lie nearer one edge or both than is given.", "The remaining notes are on the crystal's structure and ground state.", "The gap in r²SCAN is typically 20 to 30% too narrow, by our tests."], "caution": "Some of these results are doubtful; see the notes after them.", "structure": {"cell": {"a": 13.059, "b": 9.03, "c": 5.549, "beta": 106.18}, "sites": [["Sr", "4e", 0, 0.1894, 0.25], ["Al", "8f", 0.1215, 0.4402, 0.7654], ["Al", "8f", 0.1685, 0.0867, 0.7942], ["O", "4e", 0, 0.475, 0.25], ["O", "8f", 0.119, 0.0377, 0.045], ["O", "8f", 0.1249, 0.259, 0.6704], ["O", "8f", 0.1903, 0.445, 0.0971]], "relaxed_in": "r²SCAN", "starting_structure": "a measured one from the Crystallography Open Database"}, "values": {"host_band_gap_eV": 8.05, "stable_charges": [1, -1], "transition_levels": [{"charges": "+1/-1", "above_valence_band_eV": 5.81, "below_conduction_band_eV": 2.24}]}, "ground_state": {"method": "r²SCAN", "program": "our DFT code", "energy_above_hull_meV_per_atom": 13, "magnetic_order": "none"}, "notes_on_the_results": {"notes": ["VASP then ran DD-RSH-CAM on three of the defect's structures and on the perfect cell, with the atoms held. Those are the states that were stable in r²SCAN or might become so, and the hybrid hasn't tested any other charge. The valence-band top is the perfect cell's highest level, moved by r²SCAN's step from its k-point to the true top, and the gap of 8.1 eV is DD-RSH-CAM's by our DFT code. DD-RSH-CAM's share of exact exchange falls from 100% at short range to 38% at long range, which is the inverse of the crystal's electronic permittivity, and is half way between at 0.4 Å.", "As the Fermi level rises through the gap, the defect's charge goes from +1 to −1. (+1/−1) lies 5.81 eV above the valence-band top and 2.24 eV below the conduction-band bottom. It takes more than one electron at once (negative U), and there the charge 0 lies 0.95 eV higher.", "Counting from the valence-band top, the study from r²SCAN's energies, in HSE06's gap of 5.5 eV, has (+1/−1) at 3.86 eV. That puts (+1/−1) 1.69 eV below HSE06's conduction-band bottom.", "At a charge of +1, it has 2 O at 1.17 to 1.25 Å. At a charge of −1, it has 2 Al at 1.76 to 1.90 Å.", "At a charge of +1, DD-RSH-CAM leaves a force of 0.7 eV/Å, net of any in the perfect cell, on an atom, so that state might gain up to some tenths of an eV by relaxing."]}, "run_times": {"this_property": ["Our DFT code, r²SCAN DFPT permittivity and Born charges with their ground state (24 atoms, 32 k-points, further k-points of its own for the field's response): 13 s on 16 vCPUs (AMD EPYC).", "Our DFT code, RPA@r²SCAN dielectric matrix at one q-point with its ground state (24 atoms, 2 k-points, 1,311 empty bands, 150 eV screening cutoff): 37 s on 16 vCPUs (AMD EPYC).", "Our DFT code, DD-RSH-CAM single point (24 atoms, 24 k-points): 65 s on 16 vCPUs (AMD EPYC).", "Our DFT code, r²SCAN single point (24 atoms, 32 k-points): 7 s on 4 vCPUs (AMD EPYC 9R45).", "Our DFT code, HSE06 single point (24 atoms, 24 k-points): 47 s on 16 vCPUs (AMD EPYC).", "Our DFT code, r²SCAN single point with band energies (24 atoms, 60 k-points, bands at 4 k-points): 12 s on 4 vCPUs (AMD EPYC).", "Our DFT code, r²SCAN DFPT Γ-point phonons, permittivity and Born charges with their ground state (24 atoms, 32 k-points, further k-points of its own for the field's response): 2.1 min on 4 vCPUs (Intel Xeon 6975P-C).", "pydefect, finite-size charge corrections, 13 runs: 2 to 3 s each on 4 vCPUs, summing to 32 s.", "Its runs, timed or not, include those on the perfect crystal, and the semilocal search for the defect's structures."]}}